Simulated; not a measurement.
{"formula": "KNa2FeO3", "space_group": "Pnma", "property": "altermagnetism and spin splitting", "method": {"name": "r²SCAN+U (U = 2.5 eV on Fe)", "program": "dft", "known_error": "Its classing of a given order agreed with a second analysis for all 137 antiferromagnets in our tests, so it is as sure as the calculated order and structure."}, "notes": ["The remaining notes are on the crystal's structure and ground state.", "In our tests on oxides, the gap in r²SCAN with a U missed measured ones by 0.5 eV on average, and was about as often too wide as too narrow.", "r²SCAN+U can choose the wrong magnetic order, or give one to a crystal that really has none."], "structure": {"cell": {"a": 6.525, "b": 6.216, "c": 10.149}, "sites": [["K", "4c", 0.1616, 0.25, 0.4649], ["Na", "8d", 0.0104, 0.0088, 0.7691], ["Fe", "4c", 0.1691, 0.25, 0.0106], ["O", "4a", 0, 0, 0], ["O", "4c", 0.282, 0.25, 0.1785], ["O", "4c", 0.3361, 0.25, 0.8624]], "relaxed_in": "r²SCAN+U (U = 2.5 eV on Fe)", "starting_structure": "a measured one from the Crystallography Open Database"}, "values": {"is_altermagnet": false, "largest_spin_moment_within_a_sphere_μB": 3.65, "best_other_order_less_best_altermagnet_meV_per_magnetic_atom": -157}, "ground_state": {"method": "r²SCAN+U", "program": "dft", "energy_above_hull_meV_per_atom": 0, "magnetic_order": "antiferromagnetic"}, "notes_on_the_results": {"notes": ["In the calculated order, spins are opposed in all of the Fe–Fe pairs at 3.82 Å and in all at 5.32 Å. The real crystal's pattern can be another.", "It isn't an altermagnet, since an inversion takes one spin's atoms to the other's, which makes the two spins' bands the same at every k-point. Of the orders that were searched, the best altermagnet lies 157 meV per Fe higher. That compares the best order of each sort on the structure and k-points of the search's rougher runs, and so leaves out what each gains by relaxing."]}}